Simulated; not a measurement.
{"material": "amorphous In₆₆Zn₃₄ oxide", "nominal_atomic_percent": {"In": 28.33, "O": 57.08, "Zn": 14.59}, "how_its_cells_were_made": "The learned potential PET-MAD-S 1.6 cooled 6 melts of about 99 atoms (starting temperature 3200 to 3600 K) at 70 to 230 K/ps, with its pressure corrected to DFT's, to 45% of their starting temperature, and then to 300 K in a few ps. VASP, in r²SCAN+rVV10 without spin, then relaxed each glass's atoms and volume at 0 K. Springs kept the hot anions from pairing. So fast a quench leaves more disorder than a real glass has, and the composition may really crystallise or unmix.", "cells": 6, "density": {"method": "The volume that VASP's r²SCAN+rVV10 gave after the learned potential's quench.", "known_error": "It was 4% from the measured density (root mean square) in 45 oxide glasses and dense films.", "g_per_cm3": 6.46}, "thermal_conductivity": {"method": "Calculated by the harmonic theory of Allen and Feldman, in r²SCAN+rVV10 without spin, by our plane-wave PAW DFT code. That relaxed each cell's atoms again at its volume, to 0.003 eV/Å, and found its force constants by perturbation theory, at 500 eV and Γ. They were interpolated to 4×4×4 wavevectors, with the long-ranged forces of the Born charges. A mode's diffusivity sums its couplings to the others by the heat flux, and we gave that sum's delta function a Gaussian's standard deviation of 0.93 to 1 meV, which is four spacings of the lower half of the modes. The modes have Bose–Einstein statistics, and the structure is frozen at every temperature. Anharmonicity, the long free paths of sound waves, any electrons' heat and a film's interfaces are left out.", "known_error": "It usually reads low, and it failed its check on films. For about 55 bulk oxide glasses at room temperature, it gave a median 0.8 of the measured value, and 0.65 to 1.1 for eight in ten. About a quarter of those were measured as diffusivities, which we multiplied by our own heat capacities. For 19 oxide and nitride films the median was 0.8 too, but that range was 0.5 to 1.6, and it predicted the changes between one laboratory's films no better than assuming none. In–Zn and In–Ga–Zn oxides read 0.45 to 0.75, and no oxide of Hf or Zr could be checked. Other temperatures are nearly unchecked, and the cold values can be much lower still, as Si₃N₄'s was at 100 K.", "numerical_tests": "In tests on three to fourteen oxide cells each, other k-points, a higher cutoff or HSE06 moved the value at 300 K by under 2%. Twice the atoms moved Al₂O₃'s by 2%, and SiO₂'s by −1 ± 8%. VASP's force constants, with our own sum, agreed within 3% in two cells.", "cautions": ["Some of these results are doubtful; see the notes after them."], "at_300_k_w_per_m_k": 0.765, "its_standard_error_over_the_cells": 0.01, "by_cell_at_300_k_w_per_m_k": {"1": 0.714, "2": 0.822, "3": 0.757, "4": 0.78, "5": 0.752, "6": 0.766}, "thermal_diffusivity_at_300_k_mm2_per_s": 0.303, "by_temperature_w_per_m_k": {"100 K": 0.45, "150 K": 0.579, "200 K": 0.666, "250 K": 0.725, "300 K": 0.765, "400 K": 0.813, "500 K": 0.838, "600 K": 0.853}, "notes_on_the_results": {"cautions": ["In cell 1, the Bragg reflections are near or over our limit for a glass, so there may be some crystalline order."]}}, "minimum_thermal_conductivity": {"method": "Cahill and Pohl's formula, for comparison, with the speeds of sound from Voigt's averages of VASP's r²SCAN+rVV10 elastic constants. For those a learned potential proposed how the ions follow a strain.", "known_error": "For about 75 oxides and nitrides, the value at 300 K was a median 1.0 times the measured one, and 0.7 to 1.6 for eight in ten. Such cells' Young's moduli average about a fifth under the measured ones, so the speeds are probably a tenth low.", "longitudinal_and_transverse_speeds_km_per_s": [4.76, 2.34], "at_300_k_w_per_m_k": 0.85, "at_high_temperature_w_per_m_k": 0.94}, "thermodynamics": {"method": "Our harmonic sums over the same r²SCAN+rVV10 modes of our DFT code, at constant volume.", "known_error": "They weren't checked against measurements. They leave out anharmonicity, expansion, the glass transition and the configurational entropy.", "heat_capacity_j_per_g_k": {"100 K": 0.184, "150 K": 0.262, "200 K": 0.32, "250 K": 0.362, "300 K": 0.391, "400 K": 0.427, "500 K": 0.447, "600 K": 0.458}, "vibrational_entropy_at_300_k_j_per_k_and_mole_of_atoms": 23.2, "zero_point_energy_mev_per_atom": 58.6}, "vibrations": {"method": "Our sums over the same harmonic r²SCAN+rVV10 modes and Allen–Feldman diffusivities of our DFT code, with the cells pooled. A participation ratio is 1 where all atoms share a mode's energy equally.", "known_error": "They weren't checked against measurements. In four cells of various glasses, VASP's wavenumbers agreed within about 5 cm⁻¹ (root mean square). So small a cell describes the lowest band poorly, and overstates a localised mode's participation ratio.", "columns": ["per cent of the modes", "their mean diffusivity in mm²/s", "per cent of the conductivity at 300 K", "their mean participation ratio at Γ", "per cent of the infrared intensity at Γ, by the Born charges of every cell"], "by_wavenumber_per_cm": {"0 to 50": [2.3, 0.774, 7.2, 0.2, 0.3], "50 to 100": [10.8, 0.439, 19.2, 0.3, 1.3], "100 to 150": [13.4, 0.394, 21.0, 0.33, 2.5], "150 to 200": [10.0, 0.357, 13.8, 0.36, 3.9], "200 to 250": [8.5, 0.253, 8.1, 0.35, 5.3], "250 to 300": [6.6, 0.156, 3.7, 0.27, 7.8], "300 to 350": [6.3, 0.19, 4.0, 0.24, 14.5], "350 to 400": [6.8, 0.236, 5.1, 0.25, 18.0], "400 to 450": [7.3, 0.245, 5.2, 0.27, 18.6], "450 to 500": [6.7, 0.25, 4.6, 0.27, 10.6], "500 to 550": [6.9, 0.225, 3.9, 0.25, 7.3], "550 to 600": [6.4, 0.188, 2.7, 0.21, 4.9], "600 to 650": [5.2, 0.124, 1.3, 0.13, 2.9], "650 to 700": [2.3, 0.049, 0.2, 0.06, 1.4], "700 to 750": [0.6, 0.009, 0.0, 0.02, 0.6], "750 to 800": [0.1, 0.009, 0.0, 0.01, 0.1]}}, "dielectric_response": {"method": "Perturbation theory in r²SCAN+rVV10 by our DFT code, on a shifted 2×2×2 mesh, with the ions' part from the harmonic modes at Γ. One soft mode can dominate that part in a cell, so these are medians over every cell.", "known_error": "These weren't themselves checked against measurements. In 356 oxide cells both constants were a median 2% above those of a method in VASP, whose static constant erred by about 25% against measured oxides. That one was 1.6 to 1.8 times too high for five of nine films with much La or Zr, and only 0.4 to 0.6 of the four highest measured constants, those of Nb₂O₅, SrTa₂O₆, LaLuO₃ and a bismuth borate.", "electronic_dielectric_constant": 4.52, "static_dielectric_constant": 15.0, "mean_born_charges_e": {"In": 3.2, "O": -2.13, "Zn": 2.12}}, "notes_on_the_results": {"remarks": ["1 of the 6 melts showed Bragg peaks at first, and ended amorphous only when cooled again, faster."]}, "run_times": ["r²SCAN+rVV10 relaxation, perturbation theory with a field and Allen–Feldman sums in our DFT code, 6 runs (98 to 100 atoms): 634 to 802 s each on 16 vCPUs (AMD EPYC, Intel Xeon)."]}